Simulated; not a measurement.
{"formula": "BiFe2InO6", "space_group": "R3", "property": "relaxed structure and formation energy", "method": {"name": "r²SCAN+U (U = 2.5 eV on Fe)", "program": "dft", "known_error": "On oxides and halides with a U in our tests, it missed measured formation enthalpies by 0.03 eV per atom and volumes by 1% on average. Its competing phases and elements may have used one too. Put on one zero, their energies agreed within 0.13 meV per atom in nine of ten, but about one magnetic run in fifty ended in another state."}, "notes": ["A learned potential took the relaxation's first steps, and DFT finished it. No distortion of lower symmetry was looked for, except any that an order of spins or orbitals brings, so the crystal may be unstable against one.", "The values with spin–orbit coupling rest on a further run, with no atom moved and the spins started along c. All the others leave it out. In our tests on four compounds of Pb, formation energies lay 0.12 eV per atom below measured enthalpies on average without the coupling, and 0.03 below with it.", "The hull is built from a list of measured and predicted phases of these elements, in the same method. Most of those were relaxed by a learned potential and then loosely by DFT, which in a few left the potential's cell as it was.", "The energies of the metals with a U, and of O₂, F₂ and Cl₂, each have a shift that is fitted to measured formation enthalpies.", "A label such as Fe1 counts that element's sites, in the structure's order.", "Our list of phases has no other structure of this formula, so none was compared.", "In our tests on oxides, the gap in r²SCAN with a U missed measured ones by 0.5 eV on average, and was about as often too wide as too narrow.", "r²SCAN+U can choose the wrong magnetic order, or give one to a crystal that really has none."], "structure": {"cell": {"a": 5.43, "c": 13.953}, "sites": [["Bi", "3a", 0, 0, 0], ["Fe", "3a", 0, 0, 0.2253], ["Fe", "3a", 0, 0, 0.7244], ["In", "3a", 0, 0, 0.5081], ["O", "9b", 0.0527, 0.7023, 0.7912], ["O", "9b", 0.0933, 0.3506, 0.2917]], "relaxed_in": "r²SCAN+U (U = 2.5 eV on Fe)", "before_relaxation": {"source": "a calculated one from the Alexandria database", "space_group": "R3", "cell": {"a": 5.493, "c": 14.198}, "sites": [["Bi", "3a", 0, 0, 0], ["Fe", "3a", 0, 0, 0.2238], ["Fe", "3a", 0, 0, 0.7237], ["In", "3a", 0, 0, 0.5081], ["O", "9b", 0.0508, 0.7021, 0.7905], ["O", "9b", 0.088, 0.3508, 0.2901]]}}, "values": {"formation_energy_eV_per_atom": -1.627, "energy_above_hull_meV_per_atom": 52, "band_gap_eV": 2.04, "gap_is_direct": true, "least_direct_gap_eV": 2.04, "density_g_per_cm3": 7.43, "volume_Å3_per_atom": 11.88, "magnetic_order": "ferrimagnetic", "kind_of_order_is_decided_in_this_method": true, "net_moment_μB_per_formula_unit": 0.0, "formation_energy_with_spin_orbit_eV_per_atom": -1.577, "band_gap_with_spin_orbit_eV": 1.99, "dimensions_of_bonding": 3, "is_polar": true, "nearest_neighbours_Å": {"Fe–O": 1.94, "In–O": 2.17, "Bi–O": 2.34}, "neighbours": {"Bi": "6 O (3 at 2.34 and 3 at 2.38 Å)", "Fe1": "6 O (3 at 1.94 and 3 at 2.15 Å) [FeO₆ octahedron, uneven bonds, angles 82 to 99°]", "Fe2": "6 O (3 at 2.01 and 3 at 2.08 Å) [FeO₆ octahedron, angles 80 to 100°]", "In": "6 O (3 at 2.17 and 3 at 2.25 Å)", "O1": "2 Fe at 2.01 and 2.15 Å, 1 In at 2.17 Å and 1 Bi at 2.38 Å", "O2": "2 Fe at 1.94 and 2.08 Å, 1 In at 2.25 Å and 1 Bi at 2.34 Å"}, "shortest_distances_of_other_pairs_Å": {"Fe–In": 3.02, "Bi–Fe": 3.14, "Bi–In": 3.84, "Fe–Fe": 3.9}, "lowest_mixture_of_other_formulas": [{"formula": "Fe2O3", "space_group": "R-3c", "share_of_atoms": 0.5, "formation_energy_eV_per_atom": -1.703, "structure_is_from": "the Materials Project"}, {"formula": "Bi2O3", "space_group": "P2_1/c", "share_of_atoms": 0.25, "formation_energy_eV_per_atom": -1.373, "structure_is_from": "the Materials Project"}, {"formula": "In2O3", "space_group": "Ia-3", "share_of_atoms": 0.25, "formation_energy_eV_per_atom": -1.94, "structure_is_from": "the Materials Project"}], "energy_above_that_mixture_meV_per_atom": 52}, "notes_on_the_results": {"notes": ["Through its 6 O, Bi shares a face with 1 Fe, edges with 3 Fe, and corners with 3 Fe and 6 In. Through its 6 O, Fe1 shares a face with 1 Bi, edges with 3 In, and corners with 3 Bi and 6 Fe (Fe–O–Fe 140 to 151°). Through its 6 O, Fe2 shares a face with 1 In, edges with 3 Bi, and corners with 6 Fe (Fe–O–Fe 140 to 151°) and 3 In. Through its 6 O, In shares a face with 1 Fe, edges with 3 Fe, and corners with 6 Bi and 3 Fe.", "The formation energy is relative to rhombohedral Bi, Fe's fitted energy, tetragonal In and O₂'s fitted energy.", "Occupations of the d shells' natural orbitals, out of 1 for each spin, with U = 2.5 eV on Fe: Fe1, majority 1.00 × 3, 0.99 × 2 and minority 0.26 × 2, 0.11 × 2, 0.10; Fe2, majority 1.00 × 3, 0.99 × 2 and minority 0.26 × 2, 0.10 × 3.", "The band gap is direct, at the zone-boundary point k = (0, 0, 1.5). Both edges of the gap belong to the spin of the negative moments. Here k is in the reciprocal axes of the conventional cell."]}, "run_times": {"relaxation_and_ground_state": ["The learned potential PET-OMat, first guess at the structure, which DFT may not use (10 atoms): 8 s on 4 vCPUs (Intel Xeon).", "r²SCAN+U single point, 11 runs: from 5 s (10 atoms, 98 k-points, light settings) to 20 s (10 atoms, 7×7×7 k-mesh, spin-polarised) on 4 vCPUs (AMD EPYC), summing to 2.2 min.", "r²SCAN+U single point, 5 runs (spin-polarised, light settings): from 10 s (20 atoms, 54 k-points) to 17 s (40 atoms, 3×3×3 k-mesh) on 16 vCPUs (AMD EPYC), summing to 65 s.", "r²SCAN+U relaxation, 2 runs (10 atoms, 98 k-points, spin-polarised): 10 s (6 steps) and 13 s (7 steps) on 16 vCPUs (AMD EPYC).", "r²SCAN+U single point with band energies, 2 runs (10 atoms, 7×7×7 k-mesh, spin-polarised): 13 s (bands at 34 k-points) and 15 s (bands at 90 k-points) on 16 vCPUs (AMD EPYC).", "r²SCAN+U single point with band energies (10 atoms, 4×4×4 k-mesh, bands at 12 k-points, spin-polarised): 9 s on 4 vCPUs (AMD EPYC).", "r²SCAN+U+SOC single point with band energies (10 atoms, 4×4×4 k-mesh, bands at 12 k-points): 55 s on 4 vCPUs (AMD EPYC).", "Together these used 44 vCPU-minutes."]}}